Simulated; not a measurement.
{"formula": "Pb2SiO4", "space_group": "P-1", "property": "band gap under pressure", "method": {"name": "r²SCAN, from cells of slightly less and more volume with the shape and atoms relaxed, at 0 K", "program": "dft", "known_error": "In our tests of r²SCAN on nine mostly stiff crystals without moments, the gap's dE/d ln V was on average 1.0 eV from the measured one and its dE/dP 7 meV per GPa, though a soft crystal's error per GPa can be many times that."}, "notes": ["The slopes leave out spin–orbit coupling, which can change them.", "The remaining notes are on the crystal's structure and ground state.", "The gap in r²SCAN is typically 20 to 30% too narrow, by our tests.", "With spin–orbit coupling a gap in r²SCAN is usually too narrow, so it needn't be nearer the real one than the gap without."], "caution": "Some of these results are doubtful; see the notes after them.", "values": {"gap_slope_with_pressure_meV_per_GPa": null, "gap_slope_with_log_volume_eV": null, "least_direct_gap_slope_with_log_volume_eV": null, "hydrostatic_bulk_modulus_GPa": null}, "structure": {"cell": {"a": 7.189, "b": 7.227, "c": 9.975, "alpha": 88.61, "beta": 77.73, "gamma": 63.57}, "sites": [["Pb", "2i", 0.1536, 0.2644, 0.1899], ["Pb", "2i", 0.2352, 0.0058, 0.5365], ["Pb", "2i", 0.2572, 0.4954, 0.4831], ["Pb", "2i", 0.3166, 0.2055, 0.8144], ["Si", "2i", 0.2237, 0.7414, 0.1566], ["Si", "2i", 0.3479, 0.6879, 0.8356], ["O", "2i", 0.0145, 0.7272, 0.2443], ["O", "2i", 0.0999, 0.3121, 0.4149], ["O", "2i", 0.2114, 0.773, 0.9943], ["O", "2i", 0.2122, 0.6222, 0.7526], ["O", "2i", 0.2636, 0.9198, 0.2225], ["O", "2i", 0.3992, 0.1911, 0.5872], ["O", "2i", 0.4152, 0.8559, 0.7582], ["O", "2i", 0.432, 0.5187, 0.1575]], "relaxed_in": "r²SCAN", "starting_structure": "a calculated one from the Materials Cloud three-dimensional crystals database, as copied in the data set Massive Atomic Diversity"}, "ground_state": {"method": "r²SCAN", "program": "dft", "energy_above_hull_meV_per_atom": 0, "band_gap_eV": 3.02, "band_gap_with_spin_orbit_eV": 2.89, "magnetic_order": "none"}, "notes_on_the_results": {"notes": ["Under pressure the cell's shape doesn't follow smoothly, so the numbers that follow may be far off, and don't count as results. With 2% less and more volume (steps of 0.02 in ln V), and the shape and atoms relaxed, the pressure changes by +0.93 and −0.95 GPa, which is a bulk modulus of 46.8 GPa. Each 1% of volume changes a by 0.33%, b by 0.39% and c by 0.48%, and the angles too. The r²SCAN gap changes by +78 meV when squeezed and by −23 meV when stretched. Those make no single slope. The squeezed side alone gives a dE/d ln V of −3.92 eV and the stretched side −1.16, and neither counts as a result. The least direct gap changes by +80 meV when squeezed and by −23 meV when stretched. Those make no single slope. The squeezed side alone gives a dE/d ln V of −3.98 eV and the stretched side −1.16, and neither counts as a result."]}, "run_times": {"this_property": ["r²SCAN relaxation in a fixed cell, 11 runs (28 atoms, 90 k-points): from 54 s (5 steps) to 99 s (9 steps) on 16 vCPUs (AMD EPYC), summing to 13 min.", "r²SCAN single point with band energies, 3 runs (28 atoms, 24 k-points, bands at 52 k-points): 14 to 18 s each on 16 vCPUs (AMD EPYC), summing to 49 s.", "Together these used 3.7 vCPU-hours."]}}